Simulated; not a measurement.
{"formula": "Ca2PtAu3Ge4", "space_group": "P-4m2", "property": "optical response and colour of a metal", "method": {"name": "r²SCAN", "program": "dft", "known_error": "In our tests on 21 metals, its reflectance near 633 nm missed the measured one by 4 percentage points in the median, but by 19 to 28 in copper, TiN and AuAl₂, and in an earlier test by 38 in VN."}, "notes": ["The spectrum is that of independent particles, without local fields or spin–orbit coupling. The free electrons' damping isn't calculated, but taken as 0.1 eV. The transitions between bands are smeared by 0.1 eV, and their lifetimes, which would smooth peaks and dips, are left out.", "A reflectance is a flat surface's at normal incidence, and the colour is that of its mirror reflection in daylight. They and ε are means over polarisations. The film is free-standing and has that mean ε, and the sunlight is AM1.5G. The sphere is far smaller than the wavelength, and a value for a range is a mean over photon energy.", "r²SCAN puts the filled d bands of Au too high, so any transitions from them begin too low, in a true metal by some tenths of an eV.", "The lowest plasmon is taken as the first energy at which ε₁ rises through zero with an ε₂ under 2, or under 5 if that zero is sharp. The strongest peak of energy loss can lie far higher. Over 8 eV ε₁ often grazes zero, so the plasmon can be many eV wide, and another zero could have counted. Its energy hasn't been tested against measurement."], "structure": {"cell": {"a": 4.376, "c": 10.544}, "sites": [["Ca", "2g", 0, 0.5, 0.2408], ["Pt", "1a", 0, 0, 0], ["Au", "1b", 0.5, 0.5, 0], ["Au", "2g", 0, 0.5, 0.6388], ["Ge", "1c", 0.5, 0.5, 0.5], ["Ge", "1d", 0, 0, 0.5], ["Ge", "2g", 0, 0.5, 0.8746]], "relaxed_in": "r²SCAN", "starting_structure": "a calculated one from the Alexandria database"}, "values": {"unscreened_plasma_energy_of_free_electrons_eV": 5.17, "least_unscreened_plasma_energy_over_polarisations_eV": 4.12, "polarisation_of_plasmon_and_onset": "across c", "lowest_plasmon_eV": 13.77, "interband_onset_eV": null, "reflectance_percent": {"450 nm": 41, "550 nm": 49, "633 nm": 62, "650 nm": 64}, "permittivity_at_633_nm": {"ε1": -7.6, "ε2": 10}, "interband_ε2": {"0.5 eV": 83, "0.75 eV": 45, "1 eV": 33, "1.25 eV": 19, "1.5 eV": 14, "2 eV": 9.6, "3 eV": 9.3, "5 eV": 7.1}, "plasmonic_quality_−ε1/ε2_at_633_nm": 0.73, "colour_CIELAB": {"L*": 77, "a*": 6, "b*": 10, "C*": 12}, "sunlight_absorbed_by_an_opaque_piece_percent": 35, "daylight_through_a_10_nm_film_percent": 42, "width_of_hyperbolic_range_eV": 0.0, "absorption_of_a_small_sphere_in_water_um2_per_um3": {"400 to 700 nm": 26, "700 to 1350 nm": 5.1}, "mean_interband_ε2_from_800_to_2500_nm": 34}, "ground_state": {"method": "r²SCAN", "program": "dft", "energy_above_hull_meV_per_atom": 69, "magnetic_order": "none"}, "notes_on_the_results": {"notes": ["The free electrons' plasma energy is 5.17 eV (5.6 across c and 4.1 along c). The plasmon is given for light polarised across c, where the crystal conducts best. That polarisation's ε₁ first rises through zero at 4.48 eV, but with an ε₂ of 6.5 that is too damped to count as a plasmon. The lowest zero that is sharp, or has little loss, is the plasmon at 13.77 eV.", "For light polarised across c, the ε₂ of the transitions between bands is already over 1 at 0.3 eV, the lowest energy that is looked at, so no onset is given. A clear window, in which it stays under 1 just above the plasmon, is looked for only where the plasmon lies under 5 eV.", "At 633 nm, depending on the polarisation, it reflects 64% across c and 60% along c, a contrast of 4 points.", "The absorption of a small sphere of it in water has no strong, clear peak between 0.5 and 5 eV, but rises to 63 μm² per μm³ by 5 eV. The sphere's plasmon needs ε₁ near −3.5 and a small ε₂.", "From 2.55 eV to 3.59 eV, ε₁ is negative for one polarisation and positive for another, and that is the widest of several such stretches. But to count as hyperbolic it has to be larger in size than ε₂ in both, and no such range is 0.05 eV wide. Within that stretch it comes nearest at 2.70 eV, where ε is −2.8 + 8.6i across c and 2.4 + 7.3i along c."]}, "run_times": {"this_property": ["r²SCAN single point with independent-particle optics (10 atoms, 294 k-points, 147-point k-mesh for the optics, 152 bands, k·p interpolation between the k-points): 1.7 min on 4 vCPUs (AMD EPYC)."]}}